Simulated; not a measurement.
{"formula": "HfTiMoO6", "space_group": "P4_2nm", "property": "a calculation that gave no result", "of": {"calculation": "the dielectric response"}, "method": {"name": "the dielectric response, for the crystal as relaxed in r²SCAN+U (U = 1.4 eV on Ti and 2.7 eV on Mo)", "program": "dft"}, "notes": ["Perturbation theory here doesn't take r²SCAN+U with spin. So this calculation moves atoms for the vibrations and the Born charges, and takes the electronic permittivity from HSE06, or failing that from PBEsol. It also repeats the whole in PBEsol, for comparison.", "The remaining notes are on the crystal's structure and ground state.", "The gap in r²SCAN+U may be too narrow, but a U on Mo or W can also open a gap in a crystal that is really a metal.", "r²SCAN+U can choose the wrong magnetic order, or give one to a crystal that really has none."], "structure": {"cell": {"a": 4.709, "c": 9.355}, "sites": [["Hf", "2a", 0, 0, 0], ["Ti", "2a", 0, 0, 0.3373], ["Mo", "2a", 0, 0, 0.6691], ["O", "4c", 0.1905, 0.1905, 0.4957], ["O", "4c", 0.1978, 0.1978, 0.1741], ["O", "4c", 0.2056, 0.2056, 0.8325]], "relaxed_in": "r²SCAN+U (U = 1.4 eV on Ti and 2.7 eV on Mo)", "starting_structure": "a calculated one from the Alexandria database"}, "ground_state": {"method": "r²SCAN+U", "program": "dft", "energy_above_hull_meV_per_atom": 57, "magnetic_order": "antiferromagnetic"}, "notes_on_the_results": {"notes": ["With an atom moved, the magnetic atoms' orbitals changed their filling, so the response couldn't be followed."]}, "run_times": {"this_calculation": ["r²SCAN+U single point with Berry-phase polarisation, 11 runs (36 atoms, 128 k-points, spin-polarised): 2.5 to 10 min each on 16 vCPUs, summing to 56 min."]}}